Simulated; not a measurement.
{"formula": "Nb5Si3", "space_group": "I4/mcm", "property": "relaxed structure and ground state", "method": {"name": "PBE", "program": "dft", "in_general": "The crystal is relaxed with density functional theory in a plane-wave PAW code, using PBE, a GGA functional, with spin. DFT starts from a learned potential's guess (PET-MAD or PET-OMat) where that lies near the starting structure, and from the starting structure too where the guess goes far. A few collinear magnetic orders are tried wherever a moment survives, and the relaxation keeps the starting symmetry unless such an order lowers it. All this is at 0 K, for perfectly ordered crystals, without zero-point energy, spin–orbit coupling, a Hubbard U or long-range dispersion forces."}, "structure": {"cell": {"a": 6.601, "c": 11.922}, "sites": [["Nb", "4c", 0, 0, 0], ["Nb", "16l", 0.1661, 0.6661, 0.1491], ["Si", "4a", 0, 0, 0.25], ["Si", "8h", 0.3707, 0.8707, 0]], "relaxed_in": "PBE", "starting_structure": "a measured one from the Crystallography Open Database", "before_relaxation": {"space_group": "I4/mcm", "cell": {"a": 6.57, "c": 11.884}, "sites": [["Nb", "4c", 0, 0, 0], ["Nb", "16l", 0.166, 0.666, 0.15], ["Si", "4a", 0, 0, 0.25], ["Si", "8h", 0.375, 0.875, 0]]}}, "values": {"volume_Å3_per_atom": 16.23, "density_g_per_cm3": 7.02, "formation_energy_eV_per_atom": -0.687, "band_gap_eV": 0.0, "magnetic_order": "none"}, "measured": ["Measured at an unlisted temperature: a = 6.570 Å and c = 11.884 Å (Monatshefte für Chemie 86, 859, 1955; COD 1528784). The relaxed volume is 1.3% larger. In the measured cell, the relaxed fractional coordinates put every atom within 0.04 Å of its measured place. One Si atom's nearest Si in the measured crystal lies at 2.32 Å, and in the relaxed one those two lie 2.41 Å apart. Either the calculation or the measurement may be at fault, since published coordinates are often much less sure than the cell."], "notes_on_the_results": {"notes": ["Relaxed Nb₅Si₃: space group I4/mcm, 16 atoms in the primitive cell, 16.23 Å³ per atom, 7.02 g/cm³", "Neighbours: Nb1 has 6 Si (4 at 2.59 and 2 at 2.98 Å) and 8 Nb at 3.04 Å. Nb2 has 5 Si (1 at 2.61, 2 at 2.65 and 2 at 2.74 Å) and 11 Nb at 2.87 to 3.56 Å. Si1 has 10 Nb (8 at 2.74 and 2 at 2.98 Å). Si2 has 1 Si at 2.41 Å and 8 Nb (2 at 2.59, 2 at 2.61 and 4 at 2.65 Å).", "Formation energy: −0.687 eV per atom, from bcc Nb (space group Im-3m) and Si (space group Fd-3m).", "Magnetism: no moments. No lower state came from starting with parallel spins.", "Band gap (PBE): none, so it is a metal. The density of states at the Fermi level, averaged over about 0.1 eV, is 0.41 per eV per atom."]}, "run_times": {"this_calculation": ["PBE single point, 5 runs (16 atoms): from 18 s (147 k-points, light settings) to 43 s (147 k-points, spin-polarised, light settings) on 4 vCPUs (Intel Xeon), summing to 2.6 min.", "PBE relaxation (16 atoms, 144 k-points, 5 steps): 43 s on 4 vCPUs (Intel Xeon).", "PBE single point with band energies (16 atoms, 200 k-points, bands at 90 k-points): 5 s on 16 vCPUs (AMD EPYC).", "Together these used 15 vCPU-minutes."]}}